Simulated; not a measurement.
{"formula": "HfZrTiZn", "space_group": "P4mm", "property": "orbital make-up of the electronic states", "method": {"name": "r²SCAN, with Löwdin's projections of the states", "program": "our DFT code", "known_error": "In our tests on 61 crystals, our DFT code and VASP agreed within 0.05 eV on a centre and 1 point on a share nine times in ten, but another choice of orbitals often changes a share by 10 to 60% of itself, and typically moves a centre by 0.1 eV, or by 0.3 for an early metal's d and 0.7 for a metal's p."}, "notes": ["Our DFT code projects the states on free atoms' orbitals, made orthogonal by Löwdin's method, and our own script averages over energy, so counts and shares are approximate.", "A shell's centre is the mean energy of the middle 80% of its filled states, over all its element's atoms, and its marks are the means around their 10% and 90% points. Its count includes its share of the bonds, so a formally empty shell has one too.", "In our tests against measurement (in arXiv:1505.05245 and arXiv:2007.11150), r²SCAN put the d states of Zn and Cd 1.6 to 3.2 eV too high.", "Energies are from the Fermi level, and states are counted down to −17 eV. A shell may have gaps between its marks, so its centre is a mean and needn't be a level. Weight in a distant band can pull a mark far out, and the centre too.", "Densities of states are of both spins, and are converged to about 5%, except beside narrow peaks and in dips. Those at the Fermi level are averaged over about 0.1 eV, so beside a steep edge they take in its tail.", "The rest of the states lies in shells that aren't named, such as most elements' outer s, or in no orbital, as between the atoms. Most metals' empty p shells aren't projected on, so their neighbours' counts and shares take in part of that weight.", "These states are calculated without spin–orbit coupling, which would split Hf 5d."], "structure": {"cell": {"a": 3.13, "c": 7.831}, "sites": [["Hf", "1a", 0, 0, 0], ["Zr", "1b", 0.5, 0.5, 0.2915], ["Ti", "1b", 0.5, 0.5, 0.7456], ["Zn", "1a", 0, 0, 0.5399]], "relaxed_in": "r²SCAN", "starting_structure": "a calculated one from the Alexandria database"}, "values": {"filled_shells": {"Hf 5d": {"electrons_per_atom": 3.1, "centre_eV": -1.52, "lower_mark_eV": -3.0, "upper_mark_eV": -0.5}, "Zr 4d": {"electrons_per_atom": 3.3, "centre_eV": -1.49, "lower_mark_eV": -3.8, "upper_mark_eV": -0.3}, "Ti 3d": {"electrons_per_atom": 3.0, "centre_eV": -1.35, "lower_mark_eV": -3.4, "upper_mark_eV": -0.3}, "Zn 3d": {"electrons_per_atom": 9.9, "centre_eV": -7.3, "lower_mark_eV": -7.5, "upper_mark_eV": -7.1}}, "states_at_the_fermi_level_per_eV_per_atom": 0.95, "mean_states_per_eV_per_atom_in_ranges_from_the_fermi_level": {"−1.5 to 0 eV": 1.06, "−0.3 to 0 eV": 0.85, "0 to 0.3 eV": 1.01, "0 to 1.5 eV": 1.21}, "shares_at_the_fermi_level_percent": {"Ti 3d": 35, "Zr 4d": 30, "Hf 5d": 15, "the rest": 20}, "states_at_the_fermi_level_per_eV_per_atom_of_its_element": {"Hf 5d": 0.58, "Zr 4d": 1.14, "Ti 3d": 1.33, "Zn 3d": 0.015}}, "ground_state": {"method": "r²SCAN", "program": "our DFT code", "energy_above_hull_meV_per_atom": 55, "magnetic_order": "none"}, "notes_on_the_results": {"notes": ["Within 1.5 eV of the Fermi level the density of states, per eV and atom and averaged over about 0.1 eV, is highest (2.37) at +1.20 eV. It stays above half of that from +0.98 to +1.43 eV. Within 1.5 eV of the Fermi level it is lowest (0.79) at −0.25 eV."]}, "run_times": {"this_property": ["Our DFT code, r²SCAN single point with density of states (4 atoms, 605 k-points, 3,969-point k-mesh for the density of states): 41 s on 4 vCPUs (AMD EPYC)."]}}